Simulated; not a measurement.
{"formula": "YC2", "space_group": "I4/mmm", "property": "surface energy and work function", "of": {"face": "(0 0 1)", "termination": "C, with Y at 0.65 Å beneath it as cut"}, "method": {"name": "r²SCAN on a slab", "program": "dft", "known_error": "In our r²SCAN tests, work functions were 0.2 eV too low on average and up to 0.7 (37 faces of 16 crystals), and five elements' mean surface energies within 21% of measurement; compounds' are untested."}, "notes": ["The surface stress is rough: in our test on one face of a metal, it went from 0.8 to 1.9 N/m with the mesh and the thickness.", "The cut breaks 14.8 Y–C (2.45 Å) bonds per nm², for the two new faces together.", "The slab is bare and stoichiometric. A learned potential (PET-OMat) chose its cut and starting positions, from which r²SCAN relaxed it. A reconstruction may have been missed, and no other thickness was tried.", "The remaining notes are on the crystal's structure and ground state.", "A real form can lie above another if it is made at high pressure or temperature. DFT can also misrank two forms, as r²SCAN puts rutile above anatase, and hcp Co above bcc."], "caution": "The crystal's structure or ground state is in some doubt; see the notes after the results.", "values": {"surface_energy_J_per_m2": 1.16, "work_function_eV": 4.22, "tensile_surface_stress_averaged_over_directions_N_per_m": 1.9, "outer_atoms_move_out_from_slab_middle_A": {"C": -0.01}}, "structure": {"cell": {"a": 3.676, "c": 6.186}, "sites": [["Y", "2a", 0, 0, 0], ["C", "4e", 0, 0, 0.3955]], "relaxed_in": "r²SCAN", "starting_structure": "a measured one from the Crystallography Open Database", "slab": {"atoms": 15, "thickness_A": 15.5, "surface_cell": {"a": 3.68, "b": 3.68, "gamma": 90.0}}}, "ground_state": {"method": "r²SCAN", "program": "dft", "energy_above_hull_meV_per_atom": 53, "magnetic_order": "none"}, "notes_on_the_results": {"notes": ["The remaining notes are on the crystal's structure and ground state.", "Another structure of this formula, one from OQMD in space group C2/m, lies 20 meV per atom below the crystal."]}, "run_times": {"this_property": ["The learned potential PET-OMat, screening and relaxations of candidate slabs, 3 runs (at most 112 atoms): from 29 s (1 face) to 3.0 min (13 faces) on 16 vCPUs, summing to 4.4 min.", "r²SCAN relaxation in a fixed cell, 3 runs (cell with vacuum): from 13 s (15 atoms, 100 k-points, 5 steps) to 74 s (30 atoms, 54 k-points, 6 steps) on 16 vCPUs, summing to 2.0 min.", "r²SCAN single point, 3 runs: from 7 s (18 atoms, 196 k-points, cell with vacuum) to 67 s (30 atoms, 126 k-points, cell with vacuum) on 16 vCPUs, summing to 85 s.", "r²SCAN single point, 3 runs: from 8 s (3 atoms, 4,900 k-points) to 9 s (3 atoms, 4,725 k-points) on 4 vCPUs (AMD EPYC), summing to 25 s.", "Together these used 2.1 vCPU-hours.", "These runs were for 3 cuts of its faces together."]}}